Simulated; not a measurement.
{"formula": "Sr2Sb2O2Se3", "space_group": "C2/m", "property": "electric field gradients and quadrupole couplings", "method": {"name": "r²SCAN", "program": "dft", "known_error": "In our tests on 74 crystals, 83 quadrupole couplings of various elements lay typically 10% from the measured ones, and within 25% four times in five, though small ones can be far off."}, "notes": ["The gradients are for atoms at rest. Vzz is the tensor's principal value of largest size. A coupling is the size of eQVzz/h, for the isotope's tabulated quadrupole moment Q (Stone, IAEA, INDC(NDS)-0833, 2021). A site's number counts its element's sites in the structure's order.", "Spin–orbit coupling is left out, which can move the gradients at and beside Sb. In our tests it moved some heavy elements' by next to nothing, and Bi's in Bi₂Se₃ by over half.", "The remaining notes are on the crystal's structure and ground state.", "A measured crystal that otherwise matches it is reported with a distortion to a lower symmetry, which the calculated one lacks."], "caution": "Some of these results are doubtful; see the notes after them.", "structure": {"cell": {"a": 13.393, "b": 4.036, "c": 9.559, "beta": 123.41}, "sites": [["Sr", "4i", 0.1022, 0, 0.3938], ["Sb", "4i", 0.3082, 0, 0.8553], ["O", "4i", 0.3137, 0, 0.6547], ["Se", "2a", 0, 0, 0], ["Se", "4i", 0.3686, 0, 0.2966]], "relaxed_in": "r²SCAN", "starting_structure": "a measured one from the Crystallography Open Database"}, "values": {"sites": {"Sr": {"Vzz_1e21_V_per_m2": 3.67, "asymmetry": 0.94, "isotope": "87Sr", "quadrupole_coupling_size_MHz": 27.1, "highest_NQR_line_MHz": 4.17}, "Sb": {"Vzz_1e21_V_per_m2": -22.3, "asymmetry": 0.07, "Vzz_axis": "towards a neighbouring O", "isotope": "121Sb", "quadrupole_coupling_size_MHz": 293, "highest_NQR_line_MHz": 87.8}, "O": {"Vzz_1e21_V_per_m2": 8.77, "asymmetry": 0.03, "isotope": "17O", "quadrupole_coupling_size_MHz": 5.43, "highest_NQR_line_MHz": 1.63}, "Se1": {"Vzz_1e21_V_per_m2": -22.9, "asymmetry": 0.35}, "Se2": {"Vzz_1e21_V_per_m2": -18.9, "asymmetry": 0.09}}}, "ground_state": {"method": "r²SCAN", "program": "dft", "energy_above_hull_meV_per_atom": 0, "magnetic_order": "none"}, "notes_on_the_results": {"notes": ["By Löwdin's projections, Sb's p orbital along the axis of Vzz holds 0.74 electrons, and the two across it 0.76 each on average. These counts move charge from anions to cations, so they compare only between sites with like neighbours, and to about 0.03 electron. In our tests an imbalance of under 0.2 electron followed the gradient poorly.", "Where the asymmetry is near 1, Vzz's sign and axis say little.", "The remaining notes are on the crystal's structure and ground state.", "The crystal's relaxation began in space group P2_1/c with 18 atoms in the primitive cell, and ended within 0.03 Å of the higher symmetry of space group C2/m.", "Without spin–orbit coupling, a narrow gap in r²SCAN of a compound of Sb, Te, Hg or Tl can be too wide as well as too narrow."]}, "run_times": {"this_property": ["r²SCAN single point with electric field gradients (9 atoms, 200 k-points): 11 s on 4 vCPUs (AMD EPYC).", "r²SCAN single point (9 atoms, 200 k-points): 15 s on 4 vCPUs (AMD EPYC).", "Together these used 1.7 vCPU-minutes."]}}